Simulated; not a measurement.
{"material": "amorphous Nb₅₇Ti₄₃ oxide", "nominal_atomic_percent": {"Nb": 17.35, "O": 69.56, "Ti": 13.09}, "how_its_cells_were_made": "The learned potential PET-MAD-S 1.6 cooled 6 melts of about 101 atoms (starting temperature 3100 to 3700 K) at 68 to 81 K/ps, with its pressure corrected to DFT's, to 45% of their starting temperature, and then to 300 K in a few ps. VASP, in r²SCAN+rVV10 without spin, then relaxed each glass's atoms and volume at 0 K. Springs kept the hot anions from pairing. So fast a quench leaves more disorder than a real glass has, and the composition may really crystallise or unmix.", "cell": "Number 3 of 6. One cell's values scatter about the glass's.", "atoms_in_the_cell": {"Nb": 16, "O": 68, "Ti": 14}, "structure": {"method": "A learned potential's quench, last relaxed in r²SCAN+rVV10 by our DFT code.", "cubic_cell_side_angstrom": 10.813, "positions_angstrom": {"Nb": [[6.32, 7.9, 9.01], [1.36, 5.87, 1.15], [3.75, 10.38, 7.36], [7.11, 1.11, 6.23], [8.3, 9.8, 3.82], [6.36, 4.36, 1.84], [1.47, 5.52, 8.2], [9.01, 5.25, 10.07], [3.26, 3.56, 0.1], [4.08, 6.68, 3.02], [6.4, 1.0, 2.34], [9.49, 2.93, 7.78], [0.71, 8.87, 8.57], [0.6, 9.19, 2.79], [9.09, 9.7, 0.49], [0.68, 5.99, 4.52]], "O": [[10.17, 10.67, 3.93], [5.06, 8.15, 10.56], [7.54, 8.94, 8.16], [8.62, 0.43, 10.29], [7.0, 2.41, 0.94], [1.6, 3.75, 7.3], [6.07, 5.28, 5.64], [2.17, 9.35, 7.43], [3.09, 6.16, 7.67], [9.61, 5.48, 4.55], [0.15, 2.03, 8.38], [2.11, 4.14, 1.53], [3.4, 0.6, 8.99], [5.03, 4.35, 0.51], [2.02, 10.37, 3.04], [0.09, 10.6, 1.16], [1.75, 2.15, 10.55], [8.0, 10.2, 5.84], [0.96, 10.65, 9.38], [0.68, 7.97, 4.17], [10.44, 6.02, 0.12], [6.52, 2.76, 5.58], [6.76, 8.98, 3.09], [3.62, 10.24, 5.41], [3.3, 6.45, 1.01], [8.82, 8.23, 4.74], [5.87, 1.28, 9.49], [3.43, 3.33, 9.07], [10.11, 8.85, 10.05], [2.66, 1.49, 6.88], [8.54, 4.15, 6.63], [2.26, 6.2, 3.22], [8.25, 4.74, 1.13], [3.84, 2.35, 4.6], [9.67, 1.95, 5.96], [8.41, 3.4, 9.56], [4.2, 7.08, 4.89], [1.46, 1.6, 4.6], [5.9, 2.83, 2.98], [0.88, 6.11, 6.28], [7.52, 8.59, 0.26], [2.25, 8.12, 9.76], [4.11, 1.93, 0.76], [10.8, 5.5, 2.47], [8.24, 6.77, 6.73], [7.52, 4.76, 3.55], [4.77, 0.44, 3.12], [0.36, 6.99, 8.54], [7.7, 6.4, 9.57], [7.26, 0.78, 4.13], [10.28, 9.12, 7.16], [4.84, 4.89, 3.2], [1.33, 4.16, 4.61], [1.36, 7.99, 1.48], [4.29, 8.42, 2.26], [4.88, 9.21, 8.21], [3.82, 4.39, 5.86], [9.76, 2.84, 3.16], [5.79, 10.54, 0.91], [1.88, 5.13, 10.1], [3.06, 10.2, 0.47], [9.49, 8.81, 2.27], [8.13, 0.09, 2.01], [10.22, 4.64, 8.61], [7.97, 1.64, 7.91], [6.03, 6.53, 1.89], [5.62, 6.71, 7.82], [5.55, 0.54, 6.79]], "Ti": [[3.22, 8.26, 0.36], [6.1, 8.34, 1.49], [1.49, 0.36, 0.16], [5.22, 3.67, 4.7], [2.36, 3.08, 5.62], [8.68, 8.56, 6.59], [4.58, 0.52, 10.56], [4.52, 6.07, 6.4], [2.07, 2.12, 8.48], [7.96, 5.44, 5.59], [10.48, 1.62, 4.39], [3.24, 0.53, 4.09], [7.49, 1.79, 10.0], [9.24, 4.52, 2.89]]}}, "density": {"method": "The volume that VASP's r²SCAN+rVV10 gave after the learned potential's quench.", "known_error": "It was 4% from the measured density (root mean square) in 45 oxide glasses and dense films.", "g_per_cm3": 4.26}, "thermal_conductivity": {"method": "Calculated by the harmonic theory of Allen and Feldman, in r²SCAN+rVV10 without spin, by our plane-wave PAW DFT code. That relaxed the cell's atoms again at its volume, to 0.003 eV/Å, and found its force constants by perturbation theory, at 500 eV and Γ. They were interpolated to 4×4×4 wavevectors, with the long-ranged forces of the Born charges. A mode's diffusivity sums its couplings to the others by the heat flux, and we gave that sum's delta function a Gaussian's standard deviation of 1.2 meV, which is four spacings of the lower half of the modes. The modes have Bose–Einstein statistics, and the structure is frozen at every temperature. Anharmonicity, the long free paths of sound waves, any electrons' heat and a film's interfaces are left out.", "known_error": "It usually reads low, and it failed its check on films. For about 55 bulk oxide glasses at room temperature, it gave a median 0.8 of the measured value, and 0.65 to 1.1 for eight in ten. About a quarter of those were measured as diffusivities, which we multiplied by our own heat capacities. For 19 oxide and nitride films the median was 0.8 too, but that range was 0.5 to 1.6, and it predicted the changes between one laboratory's films no better than assuming none. In–Zn and In–Ga–Zn oxides read 0.45 to 0.75, and no oxide of Hf or Zr could be checked. Other temperatures are nearly unchecked, and the cold values can be much lower still, as Si₃N₄'s was at 100 K.", "at_300_k_w_per_m_k": 0.99, "along_x_y_and_z_at_300_k_w_per_m_k": [1.08, 0.872, 1.02], "by_temperature_w_per_m_k": {"100 K": 0.482, "150 K": 0.68, "200 K": 0.819, "250 K": 0.918, "300 K": 0.99, "400 K": 1.08, "500 K": 1.14, "600 K": 1.17}}, "dielectric_response": {"method": "Perturbation theory in r²SCAN+rVV10 by our DFT code, on a shifted 2×2×2 mesh, with the ions' part from the harmonic modes at Γ. One soft mode can dominate that part in a cell.", "known_error": "These weren't themselves checked against measurements. In 356 oxide cells both constants were a median 2% above those of a method in VASP, whose static constant erred by about 25% against measured oxides. That one was 1.6 to 1.8 times too high for five of nine films with much La or Zr, and only 0.4 to 0.6 of the four highest measured constants, those of Nb₂O₅, SrTa₂O₆, LaLuO₃ and a bismuth borate.", "electronic_dielectric_constant": 5.16, "static_dielectric_constant": 27.8, "mean_born_charges_e": {"Nb": 6.76, "O": -2.67, "Ti": 5.25}}, "run_times": ["r²SCAN+rVV10 relaxation, perturbation theory with a field and Allen–Feldman sums in our DFT code (98 atoms): 523 s on 16 vCPUs (AMD EPYC)."]}